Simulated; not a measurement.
{"formula": "FeTi2S4", "space_group": "C2/m", "property": "surface energy and work function", "of": {"face": "(2 0 -1)", "termination": "S, with Ti at 1.48 Å beneath it as cut"}, "method": {"name": "r²SCAN on a slab", "program": "dft", "known_error": "In our r²SCAN tests on four faces of Fe and Ni, work functions were 0.25 to 1.0 eV too low, and Fe's mean surface energy matched measurement; other magnets' are untested."}, "notes": ["The slab was started in the crystal's magnetic order, and no other was tried at the face.", "The surface stress is rough: in our test on one face of a metal, it went from 0.8 to 1.9 N/m with the mesh and the thickness.", "The moments are sizes, for each element's outermost atoms, however deep those lie. Each is within a sphere whose radius is about 0.4 of its atom's shortest bond, so a change in that bond at the face changes the value by that alone.", "The cut isn't flat, but goes round some atoms.", "The cut breaks 9.0 Fe–S (2.41 Å) and 9.0 Ti–S (2.42 Å) bonds per nm², for the two new faces together.", "The slab is bare and stoichiometric. A learned potential (PET-OMat) chose its cut and starting positions, from which r²SCAN relaxed it. A reconstruction may have been missed, and no other thickness was tried.", "The remaining notes are on the crystal's structure and ground state.", "Without a U, r²SCAN can turn an insulating sulfide or selenide with moments into a metal, as r²SCAN did GaV₄S₈ in our tests, though most such metals had no gap in HSE06 either.", "r²SCAN can give a metal moments that are too large, or that the real one lacks, and can choose the wrong order.", "r²SCAN puts the magnetic metals Cr, Fe and Co too low in energy beside many of their compounds, so this crystal's energy above the hull may be too high."], "values": {"surface_energy_J_per_m2": 0.9, "work_function_eV": 5.49, "tensile_surface_stress_averaged_over_directions_N_per_m": 0.8, "outer_atoms_move_out_from_slab_middle_A": {"S": 0.06}, "moment_within_spheres_of_topmost_atoms_μB": {"Ti": 0.25, "Fe": 2.95}, "their_moment_within_spheres_in_the_crystal_μB": {"Ti": 0.45, "Fe": 3.05}}, "structure": {"cell": {"a": 12.979, "b": 3.441, "c": 5.982, "beta": 117.46}, "sites": [["Fe", "2a", 0, 0, 0], ["Ti", "4i", 0.2554, 0, 0.2391], ["S", "4i", 0.1208, 0, 0.7928], ["S", "4i", 0.3706, 0, 0.7071]], "relaxed_in": "r²SCAN", "starting_structure": "a calculated one from the Materials Project", "slab": {"atoms": 14, "thickness_A": 10.6, "surface_cell": {"a": 3.44, "b": 6.71, "gamma": 75.1}}}, "ground_state": {"method": "r²SCAN", "program": "dft", "energy_above_hull_meV_per_atom": 2, "magnetic_order": "ferrimagnetic"}, "run_times": {"this_property": ["The learned potential PET-OMat, first guess at the structure, which DFT may not use (7 atoms): 8 s on 4 vCPUs (AMD EPYC).", "The learned potential PET-OMat, screening and relaxations of candidate slabs, 3 runs (at most 96 atoms): from 41 s (1 face) to 5.1 min (16 faces) on 16 vCPUs (AMD EPYC), summing to 6.5 min.", "r²SCAN relaxation in a fixed cell, 3 runs (spin-polarised, cell with vacuum): from 26 s (14 atoms, 66 k-points, 5 steps) to 84 s (28 atoms, 36 k-points, 7 steps) on 16 vCPUs (AMD EPYC), summing to 2.8 min.", "r²SCAN single point, 6 runs (spin-polarised): from 41 s (14 atoms, 144 k-points, cell with vacuum) to 1.7 min (14 atoms, 768 k-points) on 16 vCPUs (AMD EPYC), summing to 7.3 min.", "Together these used 4.4 vCPU-hours.", "These runs were for 3 cuts of its faces together."]}}